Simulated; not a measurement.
{"formula": "TiOCl", "space_group": "Pmmn", "property": "refractive index and optical absorption", "method": {"name": "r²SCAN+U+rVV10 by independent particles, moved to HSE06's gap, without excitons, local fields, phonons or spin–orbit coupling", "program": "dft", "known_error": "We have no test on magnets, and in our tests on 54 other crystals with direct gaps over 1.2 eV, it missed the refractive index measured below the gap by 3% on average."}, "notes": ["In a magnet one shift for all transitions is crude, and those within an ion's own shell, which colour many such crystals, are missing. Local fields would lower the index and the absorption most for light polarised perpendicular to its layers. In our tests on four layered semiconductors, that index less the one within the layers was 0.2 to 0.6 too high, so a large birefringence may be half the real one, and a small one many times too small or of the wrong sign.", "HSE06 can hold up moments and open a false gap in a compound that is really a metal, as many with one d electron or a mixed valence are.", "The onsets share the error of HSE06's gap. In our tests on seven magnetic oxides of Ti or V, HSE06's gap was 0.9 to 2.2 eV wider than the measured one.", "The remaining notes are on the crystal's structure and ground state.", "r²SCAN+U+rVV10 can choose the wrong magnetic order, or give one to a crystal that really has none.", "A U can give moments to a compound with one d electron that really has none, as it does the metal SrVO₃, and VO₂, whose ions really pair."], "caution": "Some of these results are doubtful; see the notes after them.", "values": {"refractive_index_at_long_wavelengths": 1.97, "electronic_permittivity": 3.88, "refractive_index_at_589_nm": 2.03, "refractive_index_at_589_nm_by_polarisation": {"along a": 2.05, "along b": 2.06, "along c": 1.97}, "birefringence_at_long_wavelengths": 0.063, "birefringence_at_589_nm": 0.089, "abbe_number": null, "onset_of_direct_absorption_at_1_per_μm_eV": 3.04, "onset_above_band_gap_eV": 0.71, "onset_of_direct_absorption_at_10_per_μm_eV": 4.73, "direct_absorption_at_589_nm_per_μm": 0, "efficiency_of_an_ideal_solar_cell_0.5_μm_thick_by_direct_absorption_percent": 4.1}, "structure": {"origin_choice": 2, "cell": {"a": 3.414, "b": 3.774, "c": 7.973}, "sites": [["Ti", "2a", 0.25, 0.25, 0.1204], ["O", "2b", 0.25, 0.75, 0.0549], ["Cl", "2b", 0.25, 0.75, 0.6654]], "relaxed_in": "r²SCAN+U+rVV10 (U = 1.4 eV on Ti)", "starting_structure": "a measured one from the Crystallography Open Database"}, "measured": ["The measured optical gap is 2 eV, at an unstated temperature, by optical spectroscopy, taken here to be of the form with space group Pmmn (quoted by Hoinkis et al., arXiv:cond-mat/0506203, 2005).", "A measured optical gap includes the effect of vibrations, which usually narrow it, by as much as 1 eV in the widest gaps. The exciton's binding lowers it too, and only some calculations include that. It can lie above a calculated one where the gap is indirect or forbidden, or where it is read from a Tauc plot, which depends on the kind of transition that is assumed."], "ground_state": {"method": "r²SCAN+U+rVV10", "program": "dft", "energy_above_hull_meV_per_atom": 0, "magnetic_order": "antiferromagnetic"}, "notes_on_the_results": {"notes": ["Every transition is moved up by 0.93 eV, which makes the least direct gap 2.39 eV, as in HSE06. The band gap in HSE06 is 2.33 eV, and without phonons nothing is absorbed between the two.", "The transition across r²SCAN+U+rVV10's least direct gap is forbidden or nearly so: its Kane energy 2|p|²/m is under 0.01 eV. No transition at that point up to 3.0 eV higher has a mean Kane energy of 1 eV.", "Direct absorption that is under 1 per μm, but can still matter in a thick piece, begins at the least direct gap of 2.39 eV.", "Some polarisation reaches 1 per μm at 2.98 eV, and at 3.22 eV all of them do, a spread of 0.24 eV. By axis, it is first reached at 3.14 eV along a, 2.98 eV along b and 3.06 eV along c.", "Up to 9 eV, the mean ε₂, smoothed, has peaks of 0.71 at 3.2 eV, 0.43 at 3.9 eV, 3.8 at 6.6 eV and 6.1 at 8.2 eV.", "The mean index rises by 0.0521 from 656 to 486 nm, for an Abbe number of 19.7, which doesn't count, since the crystal absorbs at or near those wavelengths.", "Sunlight (AM1.5G) offers 8.5 mA/cm² above the band gap of 2.33 eV, of which a film 500 nm thick on a mirror, with no reflection at its front, absorbs 2.2 by direct transitions. With only the radiative loss of a perfect absorber with that gap, a film's efficiency would be 4.1%.", "The order of its spins splits polarisations that the given structure makes alike, so the spread of the onsets is unsure, and the birefringence may owe something to that order."]}, "run_times": {"this_property": ["HSE06 single point with band energies (12 atoms, 36 k-points, bands at 6 k-points, spin-polarised): 42 s on 16 vCPUs (AMD EPYC).", "r²SCAN+U+rVV10 single point with independent-particle optics, 2 runs (12 atoms, 180 k-points, spin-polarised): 29 s (1 k-point for the optics, 37 empty bands) and 23 min (62 empty bands) on 16 vCPUs (AMD EPYC).", "Together these used 6.5 vCPU-hours."]}}